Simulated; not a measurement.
{"formula": "Zr5Sb3P", "space_group": "P6_3/mcm", "property": "surface energy and work function", "of": {"face": "(1 0 -1 1)", "termination": "half a plane of Zr2P, with ZrSb at 0.74 Å, ZrSb at 1.17 Å, ZrSb at 1.59 Å, Zr2P at 2.33 Å and Sb at 3.03 Å beneath it as cut"}, "method": {"name": "r²SCAN on a slab", "program": "dft", "known_error": "In our r²SCAN tests, work functions were 0.2 eV too low on average and up to 0.7 (37 faces of 16 crystals), and five elements' mean surface energies within 21% of measurement; compounds' are untested."}, "notes": ["The surface stress is rough: in our test on one face of a metal, it went from 0.8 to 1.9 N/m with the mesh and the thickness.", "The cut leaves half of one plane on each side, and a face that ends in a whole plane can have very different values.", "The cut breaks 22.2 Zr–Zr (3.01 to 3.70 Å), 21.0 Zr–Sb (2.98 to 3.26 Å) and 3.7 Zr–P (2.61 Å) bonds per nm², for the two new faces together.", "The slab is bare and stoichiometric. A learned potential (PET-OMat) chose its cut and starting positions, from which r²SCAN relaxed it. A reconstruction may have been missed, and no other thickness was tried.", "The values leave out spin–orbit coupling."], "values": {"surface_energy_J_per_m2": 1.17, "work_function_eV": 3.88, "tensile_surface_stress_averaged_over_directions_N_per_m": 1.6, "outer_atoms_move_out_from_slab_middle_A": {"Zr": -0.38, "P": 0.3}}, "structure": {"cell": {"a": 8.521, "c": 6.012}, "sites": [["Zr", "4d", "1/3", "2/3", 0], ["Zr", "6g", 0.2505, 0, 0.25], ["Sb", "6g", 0.6004, 0, 0.25], ["P", "2b", 0, 0, 0]], "relaxed_in": "r²SCAN", "starting_structure": "a calculated one from the Materials Project", "slab": {"atoms": 108, "thickness_A": 14.0, "surface_cell": {"a": 10.43, "b": 15.94, "gamma": 77.4}}}, "ground_state": {"method": "r²SCAN", "program": "dft", "energy_above_hull_meV_per_atom": 19, "magnetic_order": "none"}, "notes_on_the_results": {"notes": ["Another cut of this face gives 1.19 J/m², as the mean of its two sides."]}, "run_times": {"this_property": ["The learned potential PET-OMat, first guess at the structure, which DFT may not use (18 atoms): 11 s on 4 vCPUs (Intel Xeon).", "The learned potential PET-OMat, screening and relaxations of candidate slabs, 4 runs (at most 112 atoms): from 38 s (1 face) to 4.4 min (11 faces) on 16 vCPUs, summing to 6.8 min.", "r²SCAN relaxation in a fixed cell, 6 runs (cell with vacuum): from 42 s (36 atoms, 30 k-points, 4 steps) to 7.8 min (108 atoms, 12 k-points, 6 steps) on 16 vCPUs (Intel Xeon), summing to 19 min.", "r²SCAN single point, 9 runs: from 11 s (18 atoms, 539 k-points) to 5.0 min (54 atoms, 42 k-points, cell with vacuum) on 16 vCPUs, summing to 15 min.", "r²SCAN single point, 2 runs: 2.5 min (36 atoms, 308 k-points) and 2.6 min (18 atoms, 567 k-points) on 4 vCPUs.", "Together these used 11 vCPU-hours.", "These runs were for 6 cuts of its faces together."]}}